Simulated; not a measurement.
{"formula": "SiAs4Se8", "space_group": "F-43m", "property": "second-order optical susceptibility", "method": {"name": "r²SCAN perturbation theory to third order, for the electrons at low frequency with the ions held, on the structure from r²SCAN+rVV10", "program": "The DFT code, with our own scripts for the figures over directions", "known_error": "In our tests on CdTe, ZnGeP₂, GaAs and ZnO, whose gaps in r²SCAN are under 1.5 eV, the largest entries were 1.2, 1.2, 1.35 and 3.2 times those measured with infrared light (ZnO's by Zu et al., arXiv:2304.14532), and a smaller entry was far rougher."}, "notes": ["The response has local fields but no excitons, and keeps r²SCAN's own gap, which is about 1.2 eV on its k-mesh, though a mesh can miss the band edges.", "d is half of χ⁽²⁾, in Voigt's notation with x, y and z along a, b and c. Symmetry, and Kleinman's at low frequency, gives the entries that aren't listed, and all change sign in the inverted crystal.", "A powder's d is Kurtz and Perry's root mean square over orientations, which ignores phase matching. The largest d is a size, without its sign.", "A direction in square brackets is a lattice vector's."], "caution": "The crystal's structure or ground state is in some doubt; see the notes after the results.", "structure": {"cell": {"a": 10.911}, "sites": [["Si", "4a", 0, 0, 0], ["As", "16e", 0.3853, 0.3853, 0.3853], ["Se", "16e", 0.1207, 0.1207, 0.1207], ["Se", "16e", 0.6193, 0.6193, 0.6193]], "relaxed_in": "r²SCAN+rVV10", "starting_structure": "a calculated one from the Open Quantum Materials Database"}, "values": {"powder_d_pm_per_V": 20.3, "largest_d_with_pump_and_harmonic_polarised_alike_pm_per_V": 27.8, "light_polarised_for_that_d": "along [111]", "d_pm_per_V": {"d14": -24.0}, "refractive_index": 3.61, "miller_ratio_pm_per_V": 0.012}, "ground_state": {"method": "r²SCAN+rVV10", "program": "dft", "energy_above_hull_meV_per_atom": 49, "magnetic_order": "none"}, "notes_on_the_results": {"notes": ["Miller's ratio is the powder's d over the cube of the mean linear susceptibility. The run bounds its own numerical error at 0.05 pm/V in an entry of d.", "The remaining notes are on the crystal's structure and ground state.", "At its size, the gap in r²SCAN+rVV10 is typically 20 to 40% too narrow, by our tests, and can be under half the real one."]}, "run_times": {"this_property": ["r²SCAN DFPT Raman tensors and χ⁽²⁾ with their ground state (13 atoms, 3×3×3 k-mesh, 6×6×6 k-mesh for the density and further k-points of its own for the field's response): 2.9 min on 16 vCPUs (AMD EPYC)."]}}